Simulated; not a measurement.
{"formula": "GeO2", "space_group": "P4_2/mnm", "property": "a dopant's or impurity's charge states, levels and formation energy", "of": {"defect": "interstitial Ti"}, "series": ["Guests between the atoms in GeO2 (P4_2/mnm)", "Ti between the atoms in different crystals"], "results": {"r²SCAN": {"method": {"name": "r²SCAN supercell at one k-point, searched from several starting structures in PBEsol, with more supplied afterwards, corrected for its size, and set against HSE06's band edges, with the energies of the states that are stable or nearly so from a larger supercell of 234 atoms", "program": "VASP 6.6.1 for the supercells and the alignment of the band edges, and our DFT code for the host's permittivities, gap in HSE06 and competing phases, with our own scripts for the search, the relaxations and the size correction", "known_error": "As it's run here, against 10 measured levels of interstitials (all in Si or Ge), this method was 0.08 eV off on average, or 7% of the gap (18% at worst), where guessing mid-gap is 27% off. Any that it didn't find in the gap (2) count as at its edge. That passed our mark. The tests of the method as it's run here weren't blind: the calculation, and our rules for which values count, were refined after results on those cases had been seen, though nothing was fitted to them. Formation energies were checked only for 8 interstitial 3d metals in Si, and were 0.43 eV (16%) from measured ones on average, and mostly too low.", "formation_energies": "They are VASP's, all lowered by 0.80 eV, which is our DFT code's difference from it on single points at a charge of +4, each with its own elements. That is because VASP's PAW files here are lighter. The codes' difference can change with the guest's valence and bonds, so at another charge most of that shift may not apply."}, "values": {"host_band_gap_in_HSE06_eV": 3.76, "stable_charges": [4, 2, 1, 0], "further_charges_may_be_stable": true, "transition_levels": [{"charges": "+4/+2", "above_valence_band_eV": 2.47, "below_conduction_band_eV": 1.29}, {"charges": "+2/+1", "above_valence_band_eV": 3.58, "below_conduction_band_eV": 0.17}, {"charges": "+1/0", "above_valence_band_eV": null, "below_conduction_band_eV": null}], "formation_energy_with_fermi_level_at_valence_band_top_eV": {"+4": -5.23, "+3": -2.13, "+2": -0.29, "+1": 3.29, "0": null}, "formation_energy_with_fermi_level_in_mid_gap_eV": 2.28, "growth_for_these_energies": {"favours_the_defect": "most", "chemical_potentials_from_elements_at_0_K_eV": {"Ti": -4.55}, "in_equilibrium_with": ["elemental Ge", "solid TiO₂ from the Materials Project"]}, "unpaired_electrons": {"+4": 0, "+2": 0, "+1": 1}, "capture_of_a_carrier": {"charge_before": 1, "captures": "hole", "zero_phonon_line_eV": 3.58, "relaxation_energy_eV": 0.75, "mean_phonon_energy_meV": 93, "huang_rhys_factor": 8.1, "classical_barrier_to_nonradiative_capture_eV": 2.66, "emission_peak_if_radiative_eV": 2.83, "emission_width_at_300_K_eV": 0.64}}, "bader_charges": {"method": "Bader's partition of r²SCAN's density in our DFT code, on VASP's structures and spins, in units of e. They are usually much smaller than formal charges.", "by_the_cell's_charge": {"+4": {"guest": 2.44, "nearest_neighbours": [{"element": "O", "count": 6, "mean_charge": -1.25, "in_the_perfect_crystal": -1.3}]}, "+2": {"guest": 2.39, "nearest_neighbours": [{"element": "O", "count": 6, "mean_charge": -1.26, "in_the_perfect_crystal": -1.3}]}, "+1": {"guest": 2.11, "nearest_neighbours": [{"element": "O", "count": 6, "mean_charge": -1.29, "in_the_perfect_crystal": -1.3}]}}}, "second_code": {"method": "Our DFT code repeated the stable states in r²SCAN as single points on VASP's structures and spins, with its own PAW files and its own energies of the elements. It then searched each for a lower electronic state, with the spin free and the atoms held. The structures, the band edges, any change in a larger supercell and any hydrogen-like estimate are taken from the first calculation, so those aren't checked.", "levels_above_valence_band": {"(+4/+2)": {"VASP_eV": 2.47, "dft_eV": 2.52, "difference_as_percent_of_the_gap": 1.3}, "(+2/+1)": {"VASP_eV": 3.58, "dft_eV": 3.49, "difference_as_percent_of_the_gap": -2.4}}, "formation_energy_from_the_elements_in_mid_gap": {"dft_eV": -2.27, "difference_as_percent": -54.1}, "search_by_charge": {"+4": "It found no state more than 0.05 eV lower.", "+2": "It found no state more than 0.05 eV lower.", "+1": "It found no state more than 0.05 eV lower."}}, "g0w0": {"method": "Our DFT code ran G₀W₀ from r²SCAN, without spin–orbit coupling, on the host's own cell, with a k-mesh of 5×3×3, and on the defect's closed shells, with the supercell's 96 sites and one k-point. A closed shell's quasiparticle gives the level with the atoms held, and our own code corrects that for the cell's size, taking its charge as a point. VASP's energy of the relaxation that follows is added where an electron leaves, and subtracted where one arrives. A level that takes several electrons at once is the mean of its steps. These levels weren't converged in the cell's size or checked against measurements, and a d or f level can depend strongly on the functional from which G₀W₀ starts.", "host's_gap_eV": 4.47, "levels": {"(+4/+2)": {"r²SCAN's_level_as_percent_of_HSE06's_gap": 66, "G₀W₀'s_level_above_its_valence_band_eV": 2.55, "as_percent_of_its_gap": 57, "steps": [{"from_charge": 4, "to_charge": 3, "G₀W₀'s_level_with_the_atoms_held_eV": 3.62, "r²SCAN's_relaxation_energy_eV": 0.39}, {"from_charge": 2, "to_charge": 3, "G₀W₀'s_level_with_the_atoms_held_eV": 0.91, "r²SCAN's_relaxation_energy_eV": 1.05, "change_in_a_larger_supercell_eV": -0.1}]}, "(+2/+1)": {"r²SCAN's_level_as_percent_of_HSE06's_gap": 95, "G₀W₀'s_level_above_its_valence_band_eV": 3.77, "as_percent_of_its_gap": 84, "steps": [{"from_charge": 2, "to_charge": 1, "G₀W₀'s_level_with_the_atoms_held_eV": 4.46, "r²SCAN's_relaxation_energy_eV": 0.57, "change_in_a_larger_supercell_eV": -0.12}]}}}}, "HSE06": {"method": {"name": "HSE06 supercell at one k-point, with the atoms relaxed from where r²SCAN left them after a search in PBEsol, and also from where the other hybrid did, and from the structures that were supplied afterwards, and corrected for its size, with r²SCAN's changes of energy in a larger supercell of 234 atoms", "program": "Our DFT code, after the semilocal runs in VASP 6.6.1, with our own scripts for the search, the relaxations and the size correction", "known_error": "As it's run here, against 9 measured levels of interstitials (all in Si or Ge), this method was 0.13 eV off on average, or 12% of the gap (28% at worst), where guessing mid-gap is 26% off. Any that it didn't find in the gap (2) count as at its edge. That missed our pass mark, since it lacked over a fifth of the levels. It gave no value for 1 more. The tests of the method as it's run here weren't blind: the calculation, and our rules for which values count, were refined after results on those cases had been seen, though nothing was fitted to them."}, "values": {"host_band_gap_eV": 3.78, "stable_charges": [4, 2, 1, 0], "further_charges_may_be_stable": true, "transition_levels": [{"charges": "+4/+2", "above_valence_band_eV": 2.59, "below_conduction_band_eV": 1.18}, {"charges": "+2/+1", "above_valence_band_eV": 3.11, "below_conduction_band_eV": 0.67}, {"charges": "+1/0", "above_valence_band_eV": null, "below_conduction_band_eV": null}], "capture_of_a_carrier": {"charge_before": 1, "captures": "hole", "zero_phonon_line_eV": 3.11, "relaxation_energy_eV": 0.9, "mean_phonon_energy_meV": 90, "huang_rhys_factor": 10.0, "classical_barrier_to_nonradiative_capture_eV": 1.35, "emission_peak_if_radiative_eV": 2.21, "emission_width_at_300_K_eV": 0.69}}}, "DD-RSH-CAM": {"method": {"name": "DD-RSH-CAM supercell at one k-point, with the atoms relaxed from where r²SCAN left them after a search in PBEsol, and also from where the other hybrid did, and from the structures that were supplied afterwards, and corrected for its size, with r²SCAN's changes of energy in a larger supercell of 234 atoms", "program": "Our DFT code, after the semilocal runs in VASP 6.6.1, with our own scripts for the search, the relaxations and the size correction", "known_error": "As it's run here, against 9 measured levels of interstitials (all in Si or Ge), this method was 0.23 eV off on average, or 20% of the gap (54% at worst), and mostly too high, where guessing mid-gap is 26% off. Any that it didn't find in the gap (2) count as at its edge. That missed our pass mark, since it lacked over a fifth of the levels. It gave no value for 1 more. The tests of the method as it's run here weren't blind: the calculation, and our rules for which values count, were refined after results on those cases had been seen, though nothing was fitted to them."}, "values": {"host_band_gap_eV": 5.19, "stable_charges": [4, 2, 1, 0], "further_charges_may_be_stable": true, "transition_levels": [{"charges": "+4/+2", "above_valence_band_eV": 3.65, "below_conduction_band_eV": 1.54}, {"charges": "+2/+1", "above_valence_band_eV": 3.78, "below_conduction_band_eV": 1.41}, {"charges": "+1/0", "above_valence_band_eV": null, "below_conduction_band_eV": null}], "capture_of_a_carrier": {"charge_before": 1, "captures": "hole", "zero_phonon_line_eV": 3.78, "relaxation_energy_eV": 1.06, "mean_phonon_energy_meV": 92, "huang_rhys_factor": 11.5, "classical_barrier_to_nonradiative_capture_eV": 1.75, "emission_peak_if_radiative_eV": 2.72, "emission_width_at_300_K_eV": 0.76}}}}, "formation_energy_from_the_elements_in_mid_gap": {"about": "The guest comes from its element at 0 K, and any atom that it replaces returns to its own, so no compound limits their chemical potentials. The Fermi level is in the middle of HSE06's gap, and each method has its own lowest charge there. The elements have r²SCAN's structures and magnetic orders in each method, but for weak moments and moves worth under 0.05 eV, and any change that r²SCAN found in a larger supercell is added in each. Unless it's noted otherwise, the r²SCAN and rev-vdW-DF2 values are VASP's, shifted by our DFT code's difference from it on single points in r²SCAN. The HSE06 value comes from the same code and supercells as its levels, with no dispersion forces. The rev-vdW-DF2 value comes from single points in VASP on r²SCAN's structures and spins, at each charge within 0.5 eV of the lowest in r²SCAN. HSE06's and rev-vdW-DF2's formation energies haven't been checked against measurements. HSE06's value rests on elemental Ti, and a hybrid is poorly suited to a metal with partly filled d bands. The shift of VASP's values is 0.80 eV downwards.", "r²SCAN": {"program": "VASP, shifted towards our DFT code", "charge": 4, "energy_eV": -2.27}, "HSE06": {"program": "our DFT code", "charge": 4, "energy_eV": -2.47, "by_charge_with_fermi_level_at_valence_band_top_eV": {"+4": -10.02, "+2": -4.84, "+1": -1.73}}, "rev-vdW-DF2": {"program": "VASP, shifted towards our DFT code", "charge": 4, "energy_eV": -1.92}, "agreement": {"on_the_sign": "they agree", "spread_eV": 0.55, "spread_as_percent_of_the_mean_size": 25}}, "explaining_quantities": {"about": "These are for the first supercell, and the charges that came out stable, except those whose energy is only an estimate. Each functional relaxes from the last one's structure, and stops once it's predicted to gain under 8 meV more (16 in r²SCAN, after its first step), so distances may be a few hundredths of an Å off its own minimum, or still the last one's. One k-point can split bonds that should be equal, by as much as 6% for a soft centre in a narrow gap, and so a splitting of that size doesn't show a real distortion. A guest's move off its site may be false too. Orbitals are Kohn–Sham ones at the supercell's one k-point, which misses the band edges, and count from that functional's own valence-band top with no correction for the cell's charge, so they aren't transition levels. The nearest atoms needn't all be bonded.", "host_band_edges_on_r²SCAN's_structure_with_the_mean_potentials_aligned": {"r²SCAN": {"valence_band_top_eV": 0.0, "conduction_band_bottom_eV": 2.48}, "HSE06": {"valence_band_top_eV": -0.94, "conduction_band_bottom_eV": 2.82}}, "host_static_permittivity_in_r²SCAN_principal_values": [10.5, 14.3, 14.3], "r²SCAN": {"moments_and_shares": "within VASP's atomic spheres", "by_charge": {"+4": {"nearest_atoms_Å": {"O": [1.9, 1.9, 1.95, 1.95, 1.99, 1.99]}, "largest_move_of_a_host_atom_Å": 3.35, "the_cell's_moment_μB": 0, "highest_filled_orbital": {"eV": -0.25, "percent_on_the_guest": 0}, "lowest_empty_orbital": {"eV": 2.64, "percent_on_the_guest": 86}}, "+2": {"nearest_atoms_Å": {"O": [1.89, 1.89, 1.91, 1.91, 1.97, 1.97]}, "largest_move_of_a_host_atom_Å": 3.08, "the_cell's_moment_μB": 0, "highest_filled_orbital": {"eV": 1.14, "percent_on_the_guest": 6}, "lowest_empty_orbital": {"eV": 3.16, "percent_on_the_guest": 74}}, "+1": {"nearest_atoms_Å": {"O": [1.94, 1.95, 1.97, 1.97, 1.99, 1.99]}, "largest_move_of_a_host_atom_Å": 3.08, "the_cell's_moment_μB": 1, "moment_on_the_guest_μB": 0.78, "highest_filled_orbital": {"eV": 3.34, "percent_on_the_guest": 76}, "lowest_empty_orbital": {"eV": 3.79, "percent_on_the_guest": 1}}}}, "HSE06": {"moments_and_shares": "Hirshfeld's and Voronoi's, in our DFT code", "by_charge": {"+4": {"nearest_atoms_Å": {"O": [1.88, 1.88, 1.96, 1.96, 2.0, 2.0]}, "largest_move_of_a_host_atom_Å": 3.32, "the_cell's_moment_μB": 0, "highest_filled_orbital": {"eV": -0.23, "percent_on_the_guest": 0}, "lowest_empty_orbital": {"eV": 4.17, "percent_on_the_guest": 73}}, "+2": {"nearest_atoms_Å": {"O": [1.9, 1.9, 1.9, 1.9, 1.98, 1.98]}, "largest_move_of_a_host_atom_Å": 3.09, "the_cell's_moment_μB": 0, "highest_filled_orbital": {"eV": 1.55, "percent_on_the_guest": 4}, "lowest_empty_orbital": {"eV": 4.49, "percent_on_the_guest": 64}}, "+1": {"nearest_atoms_Å": {"O": [1.95, 1.95, 1.99, 1.99, 2.0, 2.0]}, "largest_move_of_a_host_atom_Å": 3.08, "the_cell's_moment_μB": 1, "moment_on_the_guest_μB": 0.82, "highest_filled_orbital": {"eV": 3.02, "percent_on_the_guest": 72}, "lowest_empty_orbital": {"eV": 5.14, "percent_on_the_guest": 0}}}}, "DD-RSH-CAM": {"moments_and_shares": "Hirshfeld's and Voronoi's, in our DFT code", "by_charge": {"+4": {"nearest_atoms_Å": {"O": [1.87, 1.87, 1.96, 1.96, 2.0, 2.01]}, "largest_move_of_a_host_atom_Å": 3.3, "the_cell's_moment_μB": 0, "highest_filled_orbital": {"eV": -0.21, "percent_on_the_guest": 0}, "lowest_empty_orbital": {"eV": 5.91, "percent_on_the_guest": 71}}, "+2": {"nearest_atoms_Å": {"O": [1.9, 1.9, 1.9, 1.9, 1.98, 1.99]}, "largest_move_of_a_host_atom_Å": 3.09, "the_cell's_moment_μB": 0, "highest_filled_orbital": {"eV": 2.05, "percent_on_the_guest": 3}, "lowest_empty_orbital": {"eV": 6.19, "percent_on_the_guest": 61}}, "+1": {"nearest_atoms_Å": {"O": [1.96, 1.96, 2.0, 2.0, 2.01, 2.01]}, "largest_move_of_a_host_atom_Å": 3.09, "the_cell's_moment_μB": 1, "moment_on_the_guest_μB": 0.85, "highest_filled_orbital": {"eV": 2.62, "percent_on_the_guest": 58}, "lowest_empty_orbital": {"eV": 6.67, "percent_on_the_guest": 0}}}}}, "structure": {"host": {"relaxed_in": "r²SCAN", "relaxed_by": "our DFT code", "cell": {"a": 4.412, "c": 2.87}, "sites": [["Ge", "2a", 0, 0, 0], ["O", "4f", 0.3061, 0.3061, 0]], "starting_structure": "a measured one from the Crystallography Open Database"}, "defect_in_r²SCAN": {"supercell_vectors_Å": [[0.0, 8.823, -5.74], [8.823, 0.0, -5.74], [-8.823, 0.0, -5.74]], "the_16_nearest_atoms_from_the_guest_by_charge_Å": {"+4": [["O", -0.86, -0.89, -1.44], ["O", 0.86, 0.88, -1.44], ["O", -1.4, 1.36, 0.06], ["O", 1.4, -1.36, 0.06], ["O", -0.9, -1.0, 1.47], ["O", 0.9, 1.0, 1.47], ["Ge", 0.0, 0.0, -2.88], ["O", 3.08, 1.32, -0.01], ["O", -3.08, -1.33, -0.01], ["Ge", -0.15, -1.67, 2.92], ["Ge", 0.15, 1.67, 2.92], ["O", -1.34, 1.34, -2.85], ["O", 1.34, -1.34, -2.85], ["Ge", -2.21, 2.2, -1.42], ["Ge", 2.21, -2.2, -1.42], ["O", 1.41, 3.13, 0.0]], "+2": [["O", 0.99, -0.97, -1.28], ["O", -0.99, 0.97, -1.28], ["O", 0.89, -0.88, 1.44], ["O", -0.89, 0.88, 1.44], ["O", 1.38, 1.4, -0.08], ["O", -1.38, -1.4, -0.08], ["Ge", 0.0, 0.0, 2.82], ["Ge", -0.26, 1.09, -2.94], ["Ge", 0.26, -1.09, -2.94], ["O", 1.34, 1.36, 2.8], ["O", -1.34, -1.36, 2.8], ["O", 1.4, -3.12, -0.04], ["Ge", 2.21, 2.21, 1.38], ["O", -1.4, 3.12, -0.04], ["Ge", -2.21, -2.21, 1.38], ["Ge", -2.23, 2.21, 1.39]], "+1": [["O", 0.91, -0.89, 1.47], ["O", -0.91, 0.89, 1.47], ["O", 1.05, -1.0, -1.33], ["O", -1.05, 1.0, -1.33], ["O", 1.39, 1.42, -0.07], ["O", -1.39, -1.42, -0.07], ["Ge", 0.0, 0.0, 2.81], ["Ge", -0.28, 1.08, -2.92], ["Ge", 0.28, -1.08, -2.92], ["O", 1.34, 1.36, 2.81], ["O", -1.34, -1.36, 2.81], ["Ge", -2.21, -2.21, 1.39], ["Ge", 2.21, 2.21, 1.39], ["Ge", 2.21, -2.21, 1.4], ["Ge", -2.22, 2.21, 1.4], ["O", 1.4, -3.13, -0.02]]}}}, "notes": {"on all the methods": ["Charges from +4 to 0 were calculated, in a supercell of 96 atoms whose images lie 10.5 Å apart. There, at one mean-value k-point, away from Γ, VASP relaxed 73 defect structures with PBEsol, and then, with r²SCAN, the best at each charge that the defect held. A relaxation stops, often at its first step in the second functional, once it is predicted to gain under 4 meV more in the first or 8 meV in the second (16 after its first step), and that gain is counted. One that runs out of steps may have up to 50 meV left. The size correction (after Kumagai and Oba) uses a static permittivity of 10.5 to 14.3 by axis. Of the structures in PBEsol, 48 began from random places, at charges of +4, +3, +2 and +1, and two of these came to no usable end. Where PBEsol left other forms near the best there, the lowest few were relaxed in r²SCAN too. Last, eight in PBEsol began from the best structure of a nearby charge. That stage found no clearly lower state that is counted. After all that, three more structures were supplied, since other runs of ours suggested a lower state or a further stable charge. At +2 and +1 there were two that we had reached by relaxations, at this charge or others, from a structure that a separate search of ours by DFT had found for the same defect in another supercell. At +4 there was one that we had reached by relaxations, at this charge or others, from a structure that our searches by DFT had found for another guest in this crystal. Each was relaxed in r²SCAN in the first supercell and, if it was sound there, in the larger one, which decides. That lowered r²SCAN's own state by 0.54 eV at +4, 0.16 eV at +2 and 0.52 eV at +1. Each form that we had reached so was also tried in PBEsol at any nearby charge where it seemed promising, and only the best were supplied.", "But for what was supplied, only its likeliest places and some random ones were calculated, so a lower one may have been missed.", "A guest that takes a host atom's site, and leaves that atom between the others, can count as this defect too, but the search often misses such forms. The values aren't compared with those of the two as separate defects, which may cost less.", "At a charge of +4, +2 and +1 it has in effect taken one Ge's site in the first supercell, so the atom without a site is the host's.", "Only the nearest neighbours are listed, so longer bonds may be left out.", "Every value leaves out spin–orbit coupling, which in r²SCAN hardly changes the host's gap.", "The host was relaxed with its symmetry kept. On a coarser k-mesh that both codes took, VASP's gap with the supercell's PAW files differs from our DFT code's in HSE06 by −0.042 eV (−1.1%), and in DD-RSH-CAM by −0.134 eV (−2.6%). The conduction-band bottom is set by our DFT code's gap, so depths below it from VASP's cells would change by as much against VASP's own.", "DD-RSH-CAM's share of exact exchange comes from the electronic permittivity in r²SCAN, and wasn't made self-consistent. Fitted to the screening in the random-phase approximation on r²SCAN's bands, its inverse range is 1.53 Å⁻¹.", "The search can still miss a lower structure. In 91 settled defects of a random sample, twelve further random starting structures at each charge that they held lowered the least energy at some Fermi level by over 0.1 eV in 11, in r²SCAN's first supercell. The median of those falls was 0.4 eV (17% of the gap), and the largest 1.9 eV. Counting unstable charges too, 27 of 424 states fell by over 0.1 eV. This record's values include no such further random structures.", "To scale any error here, 0.1 eV is 2.7% of this crystal's gap in HSE06. The tests and other runs of ours that the methods' notes cite mostly used earlier builds of the programs."], "on r²SCAN": ["Aligned by the mean electrostatic potential, HSE06's valence-band top lies 0.94 eV below r²SCAN's, and its conduction-band bottom 0.34 eV above r²SCAN's, whose gap is 2.48 eV with the supercell's settings. Unless it is said below, a deep level stays put while those edges move, so its depth changes by that edge's shift.", "With r²SCAN, VASP also relaxed the states that are stable or nearly so in a larger supercell, of 234 atoms whose images lie 13.5 Å apart, and corrected them likewise. That changed their energies by −0.13 eV at +4, −0.13 eV at +3, −0.23 eV at +2 and −0.35 eV at +1. One more state was run in that cell, but at a charge of +1 in a form that isn't r²SCAN's stable one, not every run there finished and came to rest, so its energy is less sure. The results include those changes, while the structures and the relaxation that follows a capture are the first cell's. Any other charge takes the change of the nearest one that was repeated. Counting from the valence-band top, the first cell alone gave (+4/+2) at 2.51 eV; (+2/+1) shallow, about 0.087 eV from the conduction-band bottom by a hydrogen-like model; (+1/0) shallow, about 0.022 eV from the conduction-band bottom by a hydrogen-like model. A still larger cell might move the formation energy by up to as much again, either way.", "The level (+4/+2) takes more than one electron at once (negative U), and there the charge +3 lies 0.63 eV higher. The level (+1/0) isn't given: a further electron may well be held like the one before it, but this method can't show how deeply. It isn't known whether the defect can turn negative.", "At a charge of +4, it has 6 O at 1.90 to 1.99 Å, and one Ge atom has moved 3.3 Å away from it. At a charge of +2, it has 6 O at 1.89 to 1.97 Å, and one Ge atom has moved 3.1 Å away from it. At a charge of +1, with one unpaired electron and 79% of the atoms' spin on one Ti, it has 6 O at 1.94 to 1.99 Å, and one Ge atom has moved 3.1 Å away from it.", "From its element at 0 K, whatever else that would form, it costs 4.55 eV less.", "At a charge of +1 the defect can capture a hole from the valence-band top, which frees 3.58 eV. The atoms then move, by 0.9 amu^½ Å in mass-weighted distance, and give 0.75 eV to phonons, so the emission peaks at 2.83 eV. Of that relaxation, 0.35 eV is the correction for the cell's size, mostly for the ions' polarisation beyond it. The motion and its forces are only those within the cell. By the forces that set off that motion, the phonons' mean energy is 93 meV, and so the Huang–Rhys factor is 8.1. That makes the band 0.62 eV wide at half its height in the cold, and 0.64 eV at 300 K. The two states' parabolas cross 2.7 eV up, which is the classical barrier to capture without light. Any error in HSE06's gap passes into these energies. Stiff modes rule the phonons' mean energy, so the Huang–Rhys factor is a lower bound. This isn't the light of a transition within Ti's own d or f shells, which wasn't calculated. In our tests of an earlier version of this method in GaN, emission peaks were 0.15 to 0.9 eV too low, or 4 to 26% of its gap.", "Where Ti has a partly filled d or f shell, its levels are less sure, since r²SCAN misplaces such a shell.", "These further numbers aren't settled. By r²SCAN's own states, at +4, +3, +2, +1 and 0, (+1/0) lies 1.21 eV inside the conduction band.", "These numbers aren't settled, and are only for information. With the Fermi level at the valence-band top, the formation energy came out at 7.02 eV or less at a charge of 0. A bound isn't a run's energy, but that of the next charge with a weakly bound carrier added.", "O₂ is taken as no richer than at 1000 K and 1 bar, and all else is at 0 K. With the Fermi level less than 1.31 eV above the valence-band top its energy is below zero, so it would form until it had pushed the Fermi level back.", "The size correction reaches 2.7 eV in the first supercell, so the energy at a charge of +4 and +3 is less sure. HSE06 often makes so wide a gap too narrow, by a few tenths of an eV or, in the widest, by over 2 eV, so levels may lie further from one edge or both than is given, and one just inside the true gap may be missed. The edges' error also passes into the formation energies of charged states, and of those with a shallow or localised carrier.", "The chemical potentials rest on energies at 0 K in r²SCAN, by our DFT code, of the elements, the host and any competing phases, each relaxed within its symmetry and searched for lower magnetic states in small cells. Those phases were picked from lists of known and predicted crystals by earlier calculations and learned potentials' estimates, so one may have been missed. Unmeasured cells that seem to be only the host with a little of the guest weren't counted."], "on HSE06": ["Our DFT code then relaxed the perfect cell and nine of the defect's structures in HSE06, on the same lattice. The perfect cell's atoms moved by up to 0.01 Å, which gained 0.04 eV, and the defect's structures were given the same moves beforehand. The valence-band top and the gap of 3.78 eV are HSE06's by our DFT code for the crystal's own cell, whose atoms were relaxed likewise, but on a k-mesh and with its symmetry kept. That widened the gap by 0.02 eV.", "At each structure's end our DFT code searched for a lower electronic state, with the net spin free. The atoms were held in that search, so it can miss a state that is lower only once they have moved. For the states that count it found none more than 0.03 eV lower.", "At a charge of +3 the defect was also relaxed from the structure and spin that it has in DD-RSH-CAM, which gave the state that counts, whose gain on relaxing is from there. Last, this hybrid relaxed the defect straight from each supplied structure. At +4, +2 and +1 that gave the state that counts, whose gain on relaxing is from there.", "With r²SCAN, VASP also relaxed the states that are stable or nearly so in a larger supercell, of 234 atoms whose images lie 13.5 Å apart, and corrected them likewise. That changed their energies by −0.13 eV at +4, −0.13 eV at +3, −0.23 eV at +2 and −0.35 eV at +1. One more state was run in that cell, but at a charge of +1 in a form that isn't r²SCAN's stable one, not every run there finished and came to rest, so its energy is less sure. HSE06 wasn't run in that cell, and its energies at those charges are given the same changes. Any other charge takes the change of the nearest one that was repeated.", "As the Fermi level rises through the gap, the defect's charge goes from +4 to +2, then +1, then 0. (+4/+2) lies 2.59 eV above the valence-band top and 1.18 eV below the conduction-band bottom. It takes more than one electron at once (negative U), and there the charge +3 lies 0.61 eV higher. (+2/+1) lies 3.11 eV above the valence-band top and 0.67 eV below the conduction-band bottom. (+1/0) isn't settled: at a charge of 0, a further electron may well be held like the one before it, but this method can't show by how much. It isn't known whether the defect can turn negative.", "Counting from the valence-band top, the study from r²SCAN's energies, in HSE06's gap of 3.76 eV on r²SCAN's structure, has (+4/+2) at 2.47 eV; (+2/+1) at 3.58 eV; (+1/0) not settled.", "At a charge of +4, it has 6 O at 1.88 to 2.00 Å, and one Ge atom has moved 3.3 Å away from it. At a charge of +2, it has 6 O at 1.90 to 1.98 Å, and one Ge atom has moved 3.1 Å away from it. At a charge of +1, with one unpaired electron and 83% of the atoms' spin on one Ti, it has 6 O at 1.95 to 2.00 Å, and one Ge atom has moved 3.1 Å away from it.", "The defect's own relaxation in HSE06 gained 0.14 eV at +4, 0.04 eV at +3, 0.04 eV at +2, 0.09 eV at +1 and 0.10 eV at 0.", "At a charge of +1 the defect can capture a hole from the valence-band top, which frees 3.11 eV. The atoms then move, by 1.1 amu^½ Å in mass-weighted distance, and give 0.90 eV to phonons, so the emission peaks at 2.21 eV. Of that relaxation, 0.34 eV is the correction for the cell's size, mostly for the ions' polarisation beyond it. The motion and its forces are only those within the cell. By the forces that set off that motion, the phonons' mean energy is 90 meV, and so the Huang–Rhys factor is 10.0. That makes the band 0.67 eV wide at half its height in the cold, and 0.69 eV at 300 K. The two states' parabolas cross 1.4 eV up, which is the classical barrier to capture without light. Any error in HSE06's gap passes into these energies. Stiff modes rule the phonons' mean energy, so the Huang–Rhys factor is a lower bound. This isn't the light of a transition within Ti's own d or f shells, which wasn't calculated. This hybrid's light, as it's calculated here, wasn't checked against measurement.", "Where Ti has a partly filled d or f shell, its levels are less sure, since its starting structures and spins come mostly from semilocal functionals, and a hybrid too can misplace such a shell.", "These further numbers aren't settled. By HSE06's own states, at +4, +3, +2, +1 and 0, (+1/0) lies 1.85 eV inside the conduction band.", "HSE06 often makes so wide a gap too narrow, by a few tenths of an eV or, in the widest, by over 2 eV, so levels may lie further from one edge or both than is given, and one just inside the true gap may be missed."], "on DD-RSH-CAM": ["Our DFT code then relaxed the perfect cell and nine of the defect's structures in DD-RSH-CAM, on the same lattice. The perfect cell's atoms moved by up to 0.01 Å, which gained 0.12 eV, and the defect's structures were given the same moves beforehand. The valence-band top and the gap of 5.19 eV are DD-RSH-CAM's by our DFT code for the crystal's own cell, whose atoms were relaxed likewise, but on a k-mesh and with its symmetry kept. That widened the gap by 0.04 eV. DD-RSH-CAM's share of exact exchange falls from 100% at short range to 25% at long range, which is the inverse of the crystal's electronic permittivity, and is half way between at 0.3 Å.", "At each structure's end our DFT code searched for a lower electronic state, with the net spin free. The atoms were held in that search, so it can miss a state that is lower only once they have moved. For the states that count it found none more than 0.03 eV lower.", "At a charge of +3 the defect was also relaxed from the structure and spin that it has in HSE06, which gave no clearly lower state that it holds tightly. Last, this hybrid relaxed the defect straight from each supplied structure. At +4, +2 and +1 that gave the state that counts, whose gain on relaxing is from there.", "With r²SCAN, VASP also relaxed the states that are stable or nearly so in a larger supercell, of 234 atoms whose images lie 13.5 Å apart, and corrected them likewise. That changed their energies by −0.13 eV at +4, −0.13 eV at +3, −0.23 eV at +2 and −0.35 eV at +1. One more state was run in that cell, but at a charge of +1 in a form that isn't r²SCAN's stable one, not every run there finished and came to rest, so its energy is less sure. DD-RSH-CAM wasn't run in that cell, and its energies at those charges are given the same changes. Any other charge takes the change of the nearest one that was repeated.", "As the Fermi level rises through the gap, the defect's charge goes from +4 to +2, then +1, then 0. (+4/+2) lies 3.65 eV above the valence-band top and 1.54 eV below the conduction-band bottom. It takes more than one electron at once (negative U), and there the charge +3 lies 0.52 eV higher. (+2/+1) lies 3.78 eV above the valence-band top and 1.41 eV below the conduction-band bottom. (+1/0) isn't settled: at a charge of 0, a further electron may well be held like the one before it, but this method can't show by how much. It isn't known whether the defect can turn negative.", "Counting from the valence-band top, the study from r²SCAN's energies, in HSE06's gap of 3.8 eV, has (+4/+2) at 2.47 eV; (+2/+1) at 3.58 eV; (+1/0) not settled. That puts (+4/+2) 1.29 eV and (+2/+1) 0.17 eV below HSE06's conduction-band bottom.", "At a charge of +4, it has 6 O at 1.87 to 2.01 Å, and one Ge atom has moved 3.3 Å away from it. At a charge of +2, it has 6 O at 1.90 to 1.99 Å, and one Ge atom has moved 3.1 Å away from it. At a charge of +1, with one unpaired electron and 85% of the atoms' spin on one Ti, it has 6 O at 1.96 to 2.01 Å, and one Ge atom has moved 3.1 Å away from it.", "The defect's own relaxation in DD-RSH-CAM gained 0.32 eV at +4, 0.72 eV at +3, 0.12 eV at +2, 0.21 eV at +1 and 0.25 eV at 0.", "At a charge of +1 the defect can capture a hole from the valence-band top, which frees 3.78 eV. The atoms then move, by 1.1 amu^½ Å in mass-weighted distance, and give 1.06 eV to phonons, so the emission peaks at 2.72 eV. Of that relaxation, 0.37 eV is the correction for the cell's size, mostly for the ions' polarisation beyond it. The motion and its forces are only those within the cell. By the forces that set off that motion, the phonons' mean energy is 92 meV, and so the Huang–Rhys factor is 12. That makes the band 0.73 eV wide at half its height in the cold, and 0.76 eV at 300 K. The two states' parabolas cross 1.7 eV up, which is the classical barrier to capture without light. Any error in DD-RSH-CAM's gap passes into these energies. Stiff modes rule the phonons' mean energy, so the Huang–Rhys factor is a lower bound. This isn't the light of a transition within Ti's own d or f shells, which wasn't calculated. This hybrid's light, as it's calculated here, wasn't checked against measurement.", "Where Ti has a partly filled d or f shell, its levels are less sure, since its starting structures and spins come mostly from semilocal functionals, and a hybrid too can misplace such a shell.", "These further numbers aren't settled. By DD-RSH-CAM's own states, at +4, +3, +2, +1 and 0, (+1/0) lies 2.22 eV inside the conduction band. A level so far inside a band says little of the defect, since one of its two states is then far from the lowest at its charge.", "In our tests on oxides of Zn, Cd or main-group metals, DD-RSH-CAM's gap was usually wider than the measured one, in nine of them by 0.7 eV on average. So this gap may be too wide, and levels may lie nearer one edge or both than is given."]}, "run_times": ["HSE06 single point, with a search for lower states, in our DFT code (96 atoms): 311 s on 8 vCPUs (AMD EPYC).", "HSE06 relaxation, with a search for lower states, in our DFT code, 7 runs (96 to 97 atoms): 208 to 3,341 s each on 8 vCPUs (AMD EPYC, Intel Xeon).", "HSE06 band edges of the host in our DFT code (6 atoms): 5 s on 16 vCPUs (AMD EPYC).", "HSE06 relaxation of the host's own cell in our DFT code (6 atoms): 18 s on 8 vCPUs (AMD EPYC).", "HSE06 band edges of the host in our DFT code (6 atoms): 11 s on 8 vCPUs (AMD EPYC).", "DD-RSH-CAM single point, with a search for lower states, in our DFT code (96 atoms): 430 s on 8 vCPUs (AMD EPYC).", "DD-RSH-CAM relaxation, with a search for lower states, in our DFT code, 7 runs (96 to 97 atoms): 293 to 9,723 s each on 8 vCPUs (AMD EPYC, Intel Xeon).", "DD-RSH-CAM band edges of the host in our DFT code (6 atoms): 8 s on 16 vCPUs (AMD EPYC).", "DD-RSH-CAM relaxation of the host's own cell in our DFT code (6 atoms): 23 s on 8 vCPUs (AMD EPYC).", "DD-RSH-CAM band edges of the host in our DFT code (6 atoms): 26 s on 8 vCPUs (AMD EPYC).", "HSE06 relaxation, with a search for lower states, in our DFT code, 3 runs (97 atoms): 17 to 33 s each on one H100.", "HSE06 single point, with a search for lower states, in our DFT code (97 atoms): 11 s on one H100.", "DD-RSH-CAM relaxation, with a search for lower states, in our DFT code, 3 runs (97 atoms): 28 to 55 s each on one H100.", "DD-RSH-CAM single point, with a search for lower states, in our DFT code (97 atoms): 13 s on one H100.", "HSE06 single point of a reference in our DFT code (2 atoms): 37 s on 8 vCPUs (AMD EPYC).", "r²SCAN single point, with a search for lower states, in our DFT code, 4 runs (96 to 97 atoms): 49 to 154 s each on 8 vCPUs (AMD EPYC, AMD EPYC 9755).", "r²SCAN single point of a reference in our DFT code (2 atoms): 6 s on 8 vCPUs (AMD EPYC).", "G₀W₀ of the host in our DFT code (6 atoms): 15 s on 16 vCPUs (Intel Xeon).", "G₀W₀ of a doped supercell in our DFT code, 2 runs (97 atoms): 80 to 116 s each on 16 vCPUs (AMD EPYC 9755, Intel Xeon 6975P-C)."]}